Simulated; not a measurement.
{"formula": "Co3Ni2Ga3", "space_group": "Pm", "property": "magnetic ground state among collinear orders", "method": {"name": "r²SCAN", "program": "dft", "known_error": "On metals of V to Ni other than oxides and halides in our tests, it told rightly whether a magnet has a net moment or is an antiferromagnet in 82 of 96, made strong magnets' net moments 14% too large on average, and gave moments to 13 of 22 that have no magnetic order. Its competing phases and elements may have used any of our builds. Put on one zero, their energies agreed within 0.13 meV per atom in nine of ten, but about one magnetic run in fifty ended in another state."}, "notes": ["The moments are spins alone, and a site's is that within a sphere whose radius is about 0.4 of its atom's shortest bond.", "A label such as Co1 counts that element's sites, in the structure's order.", "Moments that are too large can reverse the polarisation's sign, as they do in iron.", "r²SCAN puts the magnetic metals Cr, Fe and Co too low in energy beside many of their compounds, so one that has been made can seem unstable, most of all where that element is among its competing phases.", "In our tests r²SCAN made most magnetic metals' net moments too large, a few by over half. A weak moment can be several times too large, and even a large one may not be real."], "caution": "Some of these results are doubtful; see the notes after them.", "values": {"magnetic_order": "ferromagnetic", "kind_of_order_is_decided_in_this_method": true, "net_moment_μB_per_formula_unit": 5.27, "magnetisation_T": 0.65, "site_moments_μB": {"Co1": 1.45, "Co2": 2.1, "Co3": 1.44, "Ni1": 0.31, "Ni2": 0.3}, "spin_polarisation_at_fermi_level_percent": -30, "list_of_orders": [{"order": "parallel spins", "energy_meV_per_magnetic_atom": 0}, {"order": "spins opposed in none of the Co2–Co3 pairs at 2.47 Å, none of the Co1–Co2 pairs at 2.47 Å, half of the Co1–Co3 pairs at 4.02 Å and all of the Co1–Co2 pairs at 4.71 Å", "energy_meV_per_magnetic_atom": 13.5}, {"order": "spins opposed in half of the Co2–Co3 pairs at 2.47 Å, none of the Co1–Co2 pairs at 2.47 Å, half of the Co1–Co3 pairs at 4.02 Å and none of the Co1–Co2 pairs at 4.71 Å", "energy_meV_per_magnetic_atom": 27}, {"order": "spins opposed in all of the Co2–Co3 pairs at 2.47 Å, none of the Co1–Co2 pairs at 2.47 Å, all of the Co1–Co3 pairs at 4.02 Å and none of the Co1–Co2 pairs at 4.71 Å", "energy_meV_per_magnetic_atom": 89}]}, "structure": {"cell": {"a": 4.952, "b": 4.054, "c": 4.986, "beta": 109.95}, "sites": [["Co", "1a", 0, 0, 0], ["Co", "1a", 0.5041, 0, 0.0089], ["Co", "1b", 0.7472, 0.5, 0.2588], ["Ni", "1a", 0.4999, 0, 0.5067], ["Ni", "1b", 0.2334, 0.5, 0.7477], ["Ga", "1a", -0.0006, 0, 0.502], ["Ga", "1b", 0.2524, 0.5, 0.2455], ["Ga", "1b", 0.7328, 0.5, 0.764]], "relaxed_in": "r²SCAN", "starting_structure": "a calculated one from the Open Quantum Materials Database"}, "ground_state": {"method": "r²SCAN", "program": "dft", "energy_above_hull_meV_per_atom": 52}, "notes_on_the_results": {"notes": ["By their coarse meshes of k-points, the list's energies can be several meV off.", "The polarisation is averaged over about 0.1 eV, and is negative since it favours the minority spin.", "This is the lowest state found from 26 collinear starts. The list's distances and energies, per Co, are from rougher runs with fewer k-points, on the structure relaxed from parallel spins. With the two compared states relaxed and with the full k-points, the best other state lies 11.6 meV per Co higher. The list leaves out further states, from +40 up."]}}